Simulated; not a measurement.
{"formula": "K2LiMn(CO3)(PO4)", "space_group": "P2_1/m", "property": "relaxed structure and formation energy", "method": {"name": "r²SCAN+U (U = 1.7 eV on Mn)", "program": "dft", "known_error": "On oxides and halides with a U in our tests, it missed measured formation enthalpies by 0.03 eV per atom and volumes by 1% on average. Its competing phases and elements may have used any of our builds. Put on one zero, their energies agreed within 0.13 meV per atom in nine of ten, but about one magnetic run in fifty ended in another state."}, "notes": ["A learned potential took the relaxation's first steps, and DFT finished it. No distortion of lower symmetry was looked for, except any that an order of spins or orbitals brings, so the crystal may be unstable against one.", "The hull is built from a list of measured and predicted phases of these elements, in the same method. Most of those were relaxed by a learned potential and then loosely by DFT, which in a few left the potential's cell as it was.", "The energies of the metals with a U, and of O₂, F₂ and Cl₂, each have a shift that is fitted to measured formation enthalpies.", "A label such as O1 counts that element's sites, in the structure's order.", "Its gap is called direct or indirect in the zone of the magnetic cell, which is twice as large as the crystal's primitive cell and folds its bands.", "In our tests on oxides of divalent Mn or Ni, the gap in r²SCAN with a U was mostly too narrow, by up to 1.8 eV.", "r²SCAN+U can choose the wrong magnetic order, or give one to a crystal that really has none."], "values": {"formation_energy_eV_per_atom": -2.226, "energy_above_hull_meV_per_atom": 72, "band_gap_eV": 3.78, "gap_is_direct": false, "least_direct_gap_eV": 3.84, "density_g_per_cm3": 2.7, "volume_Å3_per_atom": 13.95, "magnetic_order": "antiferromagnetic", "kind_of_order_is_decided_in_this_method": true, "net_moment_μB_per_formula_unit": 0.0, "dimensions_of_bonding": 3, "is_polar": false, "nearest_neighbours_Å": {"C–O": 1.28, "P–O": 1.54, "Li–O": 1.89, "Mn–O": 2.03, "K–O": 2.64}, "neighbours": {"K": "7 O at 2.64 to 2.85 Å", "Li": "3 O (1 at 1.89, 1 at 1.92 and 1 at 2.17 Å, the nearest two 170° apart) [LiO₃, flat, with angles of 65, 105 and 170°]", "Mn": "5 O at 2.03 to 2.24 Å", "C": "3 O (1 at 1.28, 1 at 1.29 and 1 at 1.30 Å)", "P": "4 O (2 at 1.54 and 2 at 1.55 Å)", "O1, O5 and O6": "1 P at 1.54 to 1.55 Å, 1 Mn at 2.03 to 2.24 Å (P–O–Mn 133 to 136°) and 2 K at 2.64 to 2.85 Å", "O2": "1 C at 1.30 Å, 1 Li at 2.17 Å, 1 Mn at 2.22 Å and 2 K at 2.79 Å", "O3 and O4": "1 C at 1.28 to 1.29 Å, 1 Li at 1.89 to 1.92 Å and 2 K at 2.69 to 2.81 Å"}, "shortest_distances_of_other_pairs_Å": {"Li–C": 2.4, "K–Li": 3.17, "K–K": 3.25, "K–Mn": 3.37}, "lowest_mixture_of_other_formulas": [{"formula": "K3Mn(CO3)(PO4)", "space_group": "P2_1/m", "share_of_atoms": 0.667, "formation_energy_eV_per_atom": -2.272, "structure_is_from": "the Materials Project"}, {"formula": "Li3PO4", "space_group": "Pmn2_1", "share_of_atoms": 0.205, "formation_energy_eV_per_atom": -2.662, "structure_is_from": "the Materials Project"}, {"formula": "MnCO3", "space_group": "R-3c", "share_of_atoms": 0.128, "formation_energy_eV_per_atom": -1.855, "structure_is_from": "the Materials Project"}], "energy_above_that_mixture_meV_per_atom": 72}, "structure": {"cell": {"a": 5.26, "b": 6.952, "c": 9.921, "beta": 91.9}, "sites": [["K", "4f", 0.2494, 0.0162, 0.239], ["Li", "2e", 0.8112, 0.25, 0.5041], ["Mn", "2e", 0.2672, 0.25, 0.8744], ["C", "2e", 0.2556, 0.25, 0.568], ["P", "2e", 0.7864, 0.25, 0.0776], ["O", "2e", 0.0747, 0.25, 0.0483], ["O", "2e", 0.098, 0.25, 0.6662], ["O", "2e", 0.1571, 0.25, 0.4474], ["O", "2e", 0.4967, 0.25, 0.5911], ["O", "2e", 0.6416, 0.25, 0.9395], ["O", "4f", 0.2729, 0.5683, 0.8399]], "relaxed_in": "r²SCAN+U (U = 1.7 eV on Mn)", "before_relaxation": {"source": "a calculated one from the Materials Project", "space_group": "P2_1/m", "cell": {"a": 5.348, "b": 7.111, "c": 9.984, "beta": 91.77}, "sites": [["K", "4f", 0.2485, 0.0173, 0.237], ["Li", "2e", 0.8087, 0.25, 0.5047], ["Mn", "2e", 0.2678, 0.25, 0.8744], ["C", "2e", 0.254, 0.25, 0.5681], ["P", "2e", 0.7831, 0.25, 0.0773], ["O", "2e", 0.0691, 0.25, 0.0472], ["O", "2e", 0.0982, 0.25, 0.6676], ["O", "2e", 0.1539, 0.25, 0.4477], ["O", "2e", 0.4934, 0.25, 0.5906], ["O", "2e", 0.6398, 0.25, 0.9386], ["O", "4f", 0.2755, 0.5703, 0.8405]]}}, "notes_on_the_results": {"notes": ["Through its 3 O, Li shares an edge with 1 C, and corners with 1 Mn and 1 C. Through its 5 O, Mn shares corners with 1 Li, 1 C and 4 P. Through its 3 O, C shares an edge with 1 Li, and corners with 1 Li and 1 Mn. Through its 4 O, P shares corners with 4 Mn. That count leaves out K.", "The formation energy is relative to bcc K, bcc Li, Mn's fitted energy, graphite, black P (measured enthalpies usually start from red P or else from white P, which lies higher) and O₂'s fitted energy.", "No other structure of this formula was found to lie lower.", "Occupations of the d shells' natural orbitals, out of 1 for each spin, with U = 1.7 eV on Mn: Mn, majority 1.00 × 3, 0.99 × 2 and minority 0.08, 0.07, 0.04, 0.03 × 2."]}, "run_times": {"relaxation_and_ground_state": ["The learned potential PET-OMat, first guess at the structure, which DFT may not use (26 atoms): 13 s on 4 vCPUs (AMD EPYC).", "r²SCAN+U single point, 12 runs (spin-polarised): from 9 s (52 atoms, 8 k-points, light settings) to 64 s (52 atoms, 60 k-points) on 16 vCPUs, summing to 4.3 min.", "r²SCAN+U single point, 4 runs (26 atoms, spin-polarised, light settings): from 19 s to 26 s (both of those: 16 k-points) on 4 vCPUs (Intel Xeon), summing to 92 s.", "r²SCAN+U relaxation (26 atoms, 30 k-points, spin-polarised, 7 steps): 36 s on 16 vCPUs (Intel Xeon).", "r²SCAN+U single point with band energies, 2 runs (52 atoms, 60 k-points, spin-polarised): 2.5 min (bands at 29 k-points) and 3.4 min (bands at 83 k-points) on 16 vCPUs (Intel Xeon).", "Together these used 3.0 vCPU-hours."]}}